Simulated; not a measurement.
{"formula": "PbZrO4", "space_group": "I4_1/a", "property": "refractive index and optical absorption", "method": {"name": "r²SCAN by independent particles, moved to HSE06's gap, without excitons, local fields, phonons or spin–orbit coupling", "program": "dft", "known_error": "In our tests on 54 crystals with direct gaps over 1.2 eV, it missed the refractive index measured below the gap by 3% on average, while Abbe numbers were about a quarter too high, and absorption near the edge was often only half the measured."}, "notes": ["If p, d or f levels of Pb form a band edge, spin–orbit coupling mixes them, which can shrink the spread between polarisations.", "The onsets share the error of HSE06's gap. In our tests on 150 semiconductors to which it gave 1 to 4 eV, HSE06 missed the measured gap by 0.3 eV on average, and was up to about 1 eV too narrow in ionic ones.", "The remaining notes are on the crystal's structure and ground state.", "The gap in r²SCAN is typically 20 to 30% too narrow, by our tests."], "values": {"refractive_index_at_long_wavelengths": 2.33, "electronic_permittivity": 5.43, "refractive_index_at_589_nm": 2.45, "refractive_index_at_589_nm_by_polarisation": {"across c": 2.51, "along c": 2.31}, "birefringence_at_long_wavelengths": 0.173, "birefringence_at_589_nm": 0.195, "abbe_number": 14, "onset_of_direct_absorption_at_1_per_μm_eV": 3.0, "onset_above_band_gap_eV": 0.03, "onset_of_direct_absorption_at_10_per_μm_eV": 3.71, "direct_absorption_at_589_nm_per_μm": 0, "efficiency_of_an_ideal_solar_cell_0.5_μm_thick_by_direct_absorption_percent": 4.3}, "structure": {"origin_choice": 2, "cell": {"a": 5.209, "c": 10.763}, "sites": [["Pb", "4a", 0, 0.25, 0.125], ["Zr", "4b", 0, 0.25, 0.625], ["O", "16f", 0.2166, 0.0267, 0.7816]], "relaxed_in": "r²SCAN", "starting_structure": "a calculated one from the Open Quantum Materials Database"}, "ground_state": {"method": "r²SCAN", "program": "dft", "energy_above_hull_meV_per_atom": 47, "magnetic_order": "none"}, "notes_on_the_results": {"notes": ["Every transition is moved up by 0.93 eV, which makes the least direct gap 2.97 eV, as in HSE06. That is also its band gap.", "The transition across r²SCAN's least direct gap, at Γ, is allowed: its Kane energy 2|p|²/m is 1.47 eV, as a mean over polarisations (0.00 across c and 4.4 along c).", "Some polarisation reaches 1 per μm at 2.97 eV, and at 3.24 eV all of them do, a spread of 0.27 eV. By axis, it is first reached at 3.24 eV across c and 2.97 eV along c.", "Up to 10 eV, the mean ε₂, smoothed, has peaks of 7.0 at 4.6 eV, 3.8 at 6.7 eV and 6.1 at 8.3 eV.", "Sunlight (AM1.5G) offers 2.0 mA/cm² above the band gap of 2.97 eV, of which a film 500 nm thick on a mirror, with no reflection at its front, absorbs 1.8. With only the radiative loss of a perfect absorber with that gap, a film's efficiency would be 4.3%."]}, "run_times": {"this_property": ["HSE06 single point (12 atoms, 75 k-points): 8 s on 16 vCPUs (AMD EPYC).", "r²SCAN single point with independent-particle optics, 2 runs (12 atoms, 128 k-points): 8 s (1 k-point for the optics, 28 empty bands) and 96 s (44 empty bands) on 4 vCPUs (AMD EPYC).", "Together these used 9.1 vCPU-minutes."]}}